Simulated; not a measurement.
{"formula": "BaSr2MgSi2O8", "space_group": "P-3m1", "property": "point defect", "of": {"defect": "Al on Mg's site"}, "method": {"name": "HSE06 supercell at one k-point, with the atoms held where r²SCAN left them after a search in PBEsol, and corrected for its size", "program": "VASP 6.6.1, with our DFT code for the band gap and the permittivities, and pydefect 0.10.1 for the correction", "known_error": "Twenty donors' levels were 0.13 eV from measured ones on average, but the eight deeper than 0.1 eV were 0.3 off and the worst 1.2."}, "notes": ["Charges from +1 to −1 were calculated, in a supercell of 84 atoms whose images lie 9.5 Å apart. There, at one mean-value k-point, away from Γ, VASP relaxed eleven defect structures with PBEsol, and then, with r²SCAN, the best at each charge that the defect held. A relaxation stops, often at its first step in the second functional, once it is predicted to gain under 4 meV more in the first or 8 meV in the second, and that gain is counted. One that runs out of steps may have up to 50 meV left. The size correction (after Kumagai and Oba) uses a static permittivity of 9.8 to 18.4 by axis.", "Only the nearest neighbours are listed, so longer bonds may be left out.", "The remaining notes are on the crystal's structure and ground state.", "The gap in r²SCAN is typically 20 to 30% too narrow, by our tests."], "caution": "Some of these results are doubtful; see the notes after them.", "structure": {"cell": {"a": 5.495, "c": 7.02}, "sites": [["Ba", "1a", 0, 0, 0], ["Sr", "2d", "1/3", "2/3", 0.3381], ["Mg", "1b", 0, 0, 0.5], ["Si", "2d", "1/3", "2/3", 0.7706], ["O", "2d", "1/3", "2/3", 0.9988], ["O", "6i", 0.1751, 0.8249, 0.6771]], "relaxed_in": "r²SCAN", "starting_structure": "a calculated one from the Materials Project"}, "values": {"host_band_gap_eV": 6.66, "stable_charges": null, "transition_levels": [{"charges": "+1/-1", "above_valence_band_eV": null, "below_conduction_band_eV": null}]}, "ground_state": {"method": "r²SCAN", "program": "our DFT code", "energy_above_hull_meV_per_atom": 0, "magnetic_order": "none"}, "notes_on_the_results": {"notes": ["VASP then ran HSE06 on two of the defect's structures and on the perfect cell, with the atoms held. Those are the states that were stable in r²SCAN or might become so, and the hybrid hasn't tested any other charge. The valence-band top is the perfect cell's highest level, moved by r²SCAN's step from its k-point to the true top, and the gap of 6.7 eV is HSE06's by our DFT code.", "As the Fermi level rises through the gap, the defect's charge seems to go from +1 to −1. (+1/−1) isn't settled: at a charge of 0, the search for a trapped electron found only one that has at most a quarter of its orbital on any one atom, and whose depth this method can't give. Such a carrier can still be a small polaron that one atom shares with its neighbours. By r²SCAN or r²SCAN+rVV10, with the self-interaction taken out, most that we examined had over two thirds of their orbital on seven atoms. Whatever that state's energy, the charges +1 and −1 cross 6.35 eV above the valence-band top and 0.31 eV below the conduction-band bottom, so the donor level is at least that deep. The charge of −1 may not be stable at all, since the state at a charge of 0 may lie lower.", "Counting from the valence-band top, the study from r²SCAN's energies, in the same gap, has (+1/−1) unsettled at 6.52 eV.", "At a charge of +1, it has 6 O at 1.95 Å, where Mg had 6 O at 2.08 Å. At a charge of −1, it has 3 O at 1.94 Å, where Mg had 6 O at 2.08 Å (of which 3 O are now 2.53 to 3.16 Å away), and lies 0.5 Å off the site, and 2 O atoms have moved 0.9 to 1.0 Å away from the defect's site.", "HSE06 often makes so wide a gap too narrow, by a few tenths of an eV or, in the widest, by over 2 eV, so levels may lie further from one edge or both than is given, and one just inside the true gap may be missed."]}, "run_times": {"this_property": ["Our DFT code, r²SCAN single point (14 atoms, 72 k-points): 6 s on 4 vCPUs (AMD EPYC).", "Our DFT code, HSE06 single point (14 atoms, 36 k-points): 16 s on 16 vCPUs (AMD EPYC).", "Our DFT code, r²SCAN single point with band energies (14 atoms, 108 k-points, bands at 4 k-points): 10 s on 4 vCPUs (AMD EPYC).", "Our DFT code, r²SCAN DFPT Γ-point phonons, permittivity and Born charges with their ground state (14 atoms, 72 k-points, further k-points of its own for the field's response): 21 s on 16 vCPUs (AMD EPYC).", "pydefect, finite-size charge corrections, 17 runs: 2 to 5 s each on 4 vCPUs, summing to 45 s.", "Its runs, timed or not, include those on the perfect crystal, and the semilocal search for the defect's structures."]}}